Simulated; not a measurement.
{"formula": "MnCoP", "space_group": "Pnma", "property": "Bader charges", "method": {"name": "r²SCAN, with Bader's analysis of the density", "program": "our DFT code", "known_error": "In our tests on over 100 crystals, our DFT code's and VASP's mean charges of an element differed by 0.01 e in the median, and by about 0.3 e at most, in perchlorates, where our DFT code's match a calculation with all the electrons."}, "notes": ["A Bader charge is not an oxidation state: in a salt it's usually smaller, and in an alloy it also counts how the atoms share the space.", "Our own script averages the atoms' charges, and gives any maximum of the density on a bond between two like atoms of a non-metal or metalloid to those atoms.", "Electrons between the atoms, as in an electride, count as an atom's unless the density has a maximum there.", "The remaining notes are on the crystal's structure and ground state.", "r²SCAN can give a metal moments that are too large, or that the real one lacks, and can choose the wrong order.", "r²SCAN's large moments on Mn made several metals' volumes over 5% too large in our tests."], "structure": {"cell": {"a": 5.926, "b": 3.45, "c": 6.631}, "sites": [["Mn", "4c", 0.0263, 0.25, 0.1683], ["Co", "4c", 0.1412, 0.25, 0.5659], ["P", "4c", 0.2689, 0.25, 0.8748]], "relaxed_in": "r²SCAN", "starting_structure": "a measured one from the Crystallography Open Database"}, "values": {"mean_charges_e": {"Mn": 0.86, "Co": -0.02, "P": -0.83}, "mean_basin_volumes_Å3": {"Mn": 9.8, "Co": 10.2, "P": 13.9}}, "ground_state": {"method": "r²SCAN", "program": "our DFT code", "energy_above_hull_meV_per_atom": 0, "magnetic_order": "ferromagnetic"}, "run_times": {"this_property": ["Our DFT code, r²SCAN single point with Bader charges (12 atoms, 660 k-points, spin-polarised): 55 s on 16 vCPUs (Intel Xeon)."]}}